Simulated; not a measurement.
{"formula": "HfRu4Ga3", "space_group": "Pmmm", "property": "relaxed structure and formation energy", "method": {"name": "r²SCAN", "program": "dft", "known_error": "On alloys and other crystals with few anions or none in our tests, it missed measured formation enthalpies by 0.05 eV per atom and volumes by 1.5% on average. Its competing phases and elements may have used any of our builds. Put on one zero, their energies agreed within 0.13 meV per atom in nine of ten, but about one magnetic run in fifty ended in another state."}, "notes": ["A learned potential took the relaxation's first steps, and DFT finished it. No distortion of lower symmetry was looked for, except any that an order of spins or orbitals brings, so the crystal may be unstable against one.", "The values with spin–orbit coupling rest on a further run, with no atom moved. All the others leave it out.", "The hull is built from a list of measured and predicted phases of these elements, in the same method. Most of those were relaxed by a learned potential and then loosely by DFT, which in a few left the potential's cell as it was.", "In our tests the cohesive energies of 22 transition metals missed by 0.4 eV per atom on average, and a compound carries its elements' errors in proportion.", "The states at the Fermi level are averaged over about 0.1 eV.", "A label such as Ru1 counts that element's sites, in the structure's order.", "The formation energy is relative to hcp Hf, hcp Ru and α-Ga.", "Our list of phases has no other structure of this formula, so none was compared."], "structure": {"cell": {"a": 3.124, "b": 4.295, "c": 8.537}, "sites": [["Hf", "1a", 0, 0, 0], ["Ru", "1f", 0.5, 0.5, 0], ["Ru", "1h", 0.5, 0.5, 0.5], ["Ru", "2s", 0.5, 0, 0.2609], ["Ga", "1c", 0, 0, 0.5], ["Ga", "2r", 0, 0.5, 0.2516]], "relaxed_in": "r²SCAN", "before_relaxation": {"source": "a calculated one from the Alexandria database", "space_group": "Pmmm", "cell": {"a": 3.152, "b": 4.329, "c": 8.617}, "sites": [["Hf", "1a", 0, 0, 0], ["Ru", "1f", 0.5, 0.5, 0], ["Ru", "1h", 0.5, 0.5, 0.5], ["Ru", "2s", 0.5, 0, 0.2606], ["Ga", "1c", 0, 0, 0.5], ["Ga", "2r", 0, 0.5, 0.2505]]}}, "values": {"formation_energy_eV_per_atom": -0.488, "energy_above_hull_meV_per_atom": 34, "cohesive_energy_eV_per_atom": 5.5, "band_gap_eV": 0.0, "states_at_fermi_level_per_eV_per_atom": 0.73, "unenhanced_sommerfeld_coefficient_mJ_per_K2_per_mol_of_atoms": 1.71, "density_g_per_cm3": 11.48, "volume_Å3_per_atom": 14.32, "magnetic_order": "none", "formation_energy_with_spin_orbit_eV_per_atom": -0.489, "band_gap_with_spin_orbit_eV": 0.0, "states_at_fermi_level_with_spin_orbit_per_eV_per_atom": 0.74, "dimensions_of_bonding": 3, "is_polar": false, "nearest_neighbours_Å": {"Ru–Ga": 2.57, "Hf–Ru": 2.66}, "neighbours": {"Hf": "8 Ru (4 at 2.66 and 4 at 2.72 Å), 4 Ga at 3.04 Å and 2 Hf at 3.12 Å", "Ru1": "4 Hf at 2.66 Å, 4 Ga at 2.66 Å and 6 Ru (4 at 3.09 and 2 at 3.12 Å)", "Ru2": "8 Ga (4 at 2.63 and 4 at 2.66 Å) and 6 Ru (4 at 2.96 and 2 at 3.12 Å)", "Ru3": "6 Ga (2 at 2.57 and 4 at 2.66 Å), 2 Hf at 2.72 Å and 6 Ru (2 at 2.96, 2 at 3.09 and 2 at 3.12 Å)", "Ga1": "8 Ru (4 at 2.57 and 4 at 2.66 Å) and 4 Ga at 3.02 Å", "Ga2": "8 Ru (2 at 2.63 and 6 at 2.66 Å), 2 Ga at 3.02 Å and 2 Hf at 3.04 Å"}, "lowest_mixture_of_other_formulas": [{"formula": "HfRu3Ga2", "space_group": "P-3m1", "share_of_atoms": 0.5, "formation_energy_eV_per_atom": -0.582, "structure_is_from": "Alexandria"}, {"formula": "HfRu6Ga5", "space_group": "Cmmm", "share_of_atoms": 0.5, "formation_energy_eV_per_atom": -0.462, "structure_is_from": "Alexandria"}], "energy_above_that_mixture_meV_per_atom": 34}, "notes_on_the_results": {"notes": ["No lower state came from starting with parallel or opposed spins. The first, coarse run had moments, which died in the relaxation."]}, "run_times": {"relaxation_and_ground_state": ["The learned potential PET-MAD, first guess at the structure, which DFT may not use (8 atoms): 14 s on 4 vCPUs (AMD EPYC).", "r²SCAN single point, 10 runs: from 8 s (8 atoms, 256 k-points, light settings) to 52 s (16 atoms, 128 k-points, spin-polarised, light settings) on 4 vCPUs (AMD EPYC), summing to 3.8 min.", "r²SCAN single point, 2 runs (16 atoms, 144 k-points, spin-polarised, light settings): 12 to 17 s each on 16 vCPUs (AMD EPYC).", "r²SCAN relaxation, 2 runs (8 atoms, 324 k-points, spin-polarised, 5 steps): 18 to 20 s each on 16 vCPUs (AMD EPYC).", "r²SCAN single point with band energies (8 atoms, 378 k-points, bands at 345 k-points): 11 s on 16 vCPUs (AMD EPYC).", "r²SCAN single point with density of states (8 atoms, 216 k-points, 1,728-point k-mesh for the density of states): 11 s on 16 vCPUs (AMD EPYC).", "r²SCAN+SOC single point with density of states (8 atoms, 216 k-points, 1,728-point k-mesh for the density of states): 32 s on 16 vCPUs (AMD EPYC).", "Together these used 48 vCPU-minutes."]}}